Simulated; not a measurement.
{"formula": "Ta2V4C3P3", "space_group": "C2/c", "property": "relaxed structure and formation energy", "method": {"name": "r²SCAN", "program": "dft", "known_error": "On compounds other than oxides and halides in our tests, it missed measured formation enthalpies by 0.06 eV per atom and volumes by 1.6% on average. Its competing phases and elements may have used any of our builds. Put on one zero, their energies agreed within 0.13 meV per atom in nine of ten, but about one magnetic run in fifty ended in another state."}, "notes": ["A learned potential took the relaxation's first steps, and DFT finished it. No distortion of lower symmetry was looked for, except any that an order of spins or orbitals brings, so the crystal may be unstable against one.", "The values with spin–orbit coupling rest on a further run, with no atom moved. All the others leave it out.", "The hull is built from a list of measured and predicted phases of these elements, in the same method. Most of those were relaxed by a learned potential and then loosely by DFT, which in a few left the potential's cell as it was.", "In our tests the cohesive energies of 22 transition metals missed by 0.4 eV per atom on average, and a compound carries its elements' errors in proportion.", "The states at the Fermi level are averaged over about 0.1 eV.", "A label such as V1 counts that element's sites, in the structure's order.", "Our list of phases has no other structure of this formula, so none was compared."], "structure": {"cell": {"a": 9.453, "b": 5.458, "c": 11.514, "beta": 105.85}, "sites": [["Ta", "8f", 0.0504, 0.0844, 0.8969], ["V", "8f", 0.1155, 0.4213, 0.0961], ["V", "8f", 0.2158, 0.4139, 0.4037], ["C", "4c", 0.25, 0.25, 0], ["C", "8f", 0.0846, 0.2538, 0.5], ["P", "4e", 0, 0.5619, 0.25], ["P", "8f", 0.1774, 0.0944, 0.2501]], "relaxed_in": "r²SCAN", "before_relaxation": {"source": "a calculated one from the Open Quantum Materials Database", "space_group": "C2/c", "cell": {"a": 9.441, "b": 5.451, "c": 11.602, "beta": 105.69}, "sites": [["Ta", "8f", 0.0499, 0.0844, 0.8963], ["V", "8f", 0.1152, 0.4203, 0.0954], ["V", "8f", 0.2166, 0.4142, 0.4046], ["C", "4c", 0.25, 0.25, 0], ["C", "8f", 0.0845, 0.2538, 0.5], ["P", "4e", 0, 0.5596, 0.25], ["P", "8f", 0.1785, 0.0952, 0.25]]}}, "values": {"formation_energy_eV_per_atom": -0.786, "energy_above_hull_meV_per_atom": 23, "cohesive_energy_eV_per_atom": 6.42, "band_gap_eV": 0.0, "states_at_fermi_level_per_eV_per_atom": 0.43, "unenhanced_sommerfeld_coefficient_mJ_per_K2_per_mol_of_atoms": 1.02, "density_g_per_cm3": 8.07, "volume_Å3_per_atom": 11.9, "magnetic_order": "none", "formation_energy_with_spin_orbit_eV_per_atom": -0.784, "band_gap_with_spin_orbit_eV": 0.0, "states_at_fermi_level_with_spin_orbit_per_eV_per_atom": 0.43, "dimensions_of_bonding": 3, "is_polar": false, "nearest_neighbours_Å": {"V–C": 2.07, "Ta–C": 2.14, "V–P": 2.44}, "neighbours": {"Ta": "3 C (1 at 2.14 and 2 at 2.17 Å), 3 P (2 at 2.52 and 1 at 2.54 Å), 8 V at 2.87 to 3.19 Å and 2 Ta at 2.94 and 3.25 Å [TaC₃P₃ octahedron, angles 83 to 95°]", "V1 and V2": "3 C at 2.07 to 2.12 Å, 3 P at 2.44 to 2.47 Å, 5 V (2 at 2.78 to 2.79 and 3 at 3.13 to 3.20 Å) and 4 Ta at 2.87 to 3.19 Å [VC₃P₃ octahedron, angles 77 to 97°]", "C1": "4 V at 2.12 Å and 2 Ta at 2.14 Å", "C2": "4 V (2 at 2.07 and 2 at 2.12 Å) and 2 Ta at 2.17 Å", "P1 and P2": "4 V at 2.44 to 2.47 Å and 2 Ta at 2.52 to 2.54 Å"}, "lowest_mixture_of_other_formulas": [{"formula": "V2CP", "space_group": "P6_3/mmc", "share_of_atoms": 0.667, "formation_energy_eV_per_atom": -0.783, "structure_is_from": "the Materials Project"}, {"formula": "TaC", "space_group": "Fm-3m", "share_of_atoms": 0.167, "formation_energy_eV_per_atom": -0.688, "structure_is_from": "the Materials Project"}, {"formula": "TaP", "space_group": "I4_1md", "share_of_atoms": 0.167, "formation_energy_eV_per_atom": -1.028, "structure_is_from": "the Materials Project"}], "energy_above_that_mixture_meV_per_atom": 23}, "notes_on_the_results": {"notes": ["Through its 3 C and 3 P, Ta shares a face with 1 Ta, edges with 1 Ta and 8 V, and corners with 1 Ta (Ta–C–Ta 180°) and 8 V. Through its 3 C and 3 P, each V shares a face with 1 V, edges with 4 Ta and 5 V, and corners with 4 Ta and 5 V (V–C/P–V 141 to 180°).", "The formation energy is relative to bcc Ta, bcc V, graphite and black P (measured enthalpies usually start from red P or else from white P, which lies higher).", "No lower state came from starting with parallel or opposed spins."]}, "run_times": {"relaxation_and_ground_state": ["The learned potential PET-OMat, first guess at the structure, which DFT may not use (24 atoms): 12 s on 4 vCPUs (AMD EPYC).", "r²SCAN single point (24 atoms, 36 k-points, spin-polarised): 26 s on 4 vCPUs (AMD EPYC).", "r²SCAN single point, 11 runs: from 9 s (24 atoms, 120 k-points, light settings) to 29 s (48 atoms, 60 k-points, spin-polarised, light settings) on 16 vCPUs (AMD EPYC), summing to 3.2 min.", "r²SCAN relaxation (24 atoms, 144 k-points, 6 steps): 19 s on 16 vCPUs (AMD EPYC).", "r²SCAN single point with band energies (24 atoms, 147 k-points, bands at 219 k-points): 17 s on 16 vCPUs (AMD EPYC).", "r²SCAN single point with density of states (24 atoms, 81 k-points, 648-point k-mesh for the density of states): 20 s on 16 vCPUs (AMD EPYC).", "r²SCAN+SOC single point with density of states (24 atoms, 81 k-points, 648-point k-mesh for the density of states): 84 s on 16 vCPUs (AMD EPYC).", "Together these used 92 vCPU-minutes."]}}